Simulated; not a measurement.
{"formula": "La5YAg6", "space_group": "Cmmm", "property": "Bader charges", "method": {"name": "r²SCAN, with Bader's analysis of the density", "program": "our DFT code", "known_error": "In our tests on over 100 crystals, our DFT code's and VASP's mean charges of an element differed by 0.01 e in the median, and by about 0.3 e at most, in perchlorates, where our DFT code's match a calculation with all the electrons."}, "notes": ["A Bader charge is not an oxidation state: in a salt it's usually smaller, and in an alloy it also counts how the atoms share the space.", "Our own script averages the atoms' charges, and gives any maximum of the density on a bond between two like atoms of a non-metal or metalloid to those atoms.", "Electrons between the atoms, as in an electride, count as an atom's unless the density has a maximum there."], "structure": {"cell": {"a": 5.339, "b": 16.084, "c": 7.574}, "sites": [["La", "2a", 0, 0, 0], ["La", "4i", 0, 0.3311, 0], ["La", "4j", 0, 0.3326, 0.5], ["Y", "2d", 0, 0, 0.5], ["Ag", "4l", 0, 0.5, 0.2661], ["Ag", "8n", 0, 0.1595, 0.2575]], "relaxed_in": "r²SCAN", "starting_structure": "a calculated one from the Alexandria database"}, "values": {"mean_charges_e": {"La": 1.31, "Y": 1.6, "Ag": -1.36}, "mean_basin_volumes_Å3": {"La": 24.8, "Y": 18.0, "Ag": 30.5}}, "ground_state": {"method": "r²SCAN", "program": "our DFT code", "energy_above_hull_meV_per_atom": 12, "magnetic_order": "none"}, "run_times": {"this_property": ["Our DFT code, r²SCAN single point with Bader charges (12 atoms, 270 k-points): 19 s on 16 vCPUs (AMD EPYC)."]}}